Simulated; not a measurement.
{"formula": "B6P", "space_group": "R-3m", "property": "pair of antisites", "of": {"defect": "B and P on each other's sites", "charge": 0}, "method": {"name": "r²SCAN supercell, relaxed in a fixed cell", "program": "dft", "known_error": "It wasn't checked against measurement; in our tests larger cells changed it by up to 0.52 eV, and may change it by more where the two atoms aren't neighbours or leave their sites."}, "notes": ["Two nearby atoms of unlike elements, from among B and P, were exchanged in a supercell of 112 atoms that repeats every 10.5 Å, and all atoms were relaxed in the fixed cell.", "Only the neutral defect was calculated, though in a crystal with a gap a charged one may cost less.", "An element's sites are numbered in the order in which the structure lists them.", "The remaining notes are on the crystal's structure and ground state.", "The gap in r²SCAN is typically 20 to 30% too narrow, by our tests."], "values": {"energy_to_exchange_two_nearby_atoms_eV": 2.51}, "structure": {"cell": {"a": 5.98, "c": 11.829}, "sites": [["B", "18h", 0.1046, 0.8954, 0.3826], ["B", "18h", 0.1555, 0.8445, 0.5284], ["P", "6c", 0, 0, 0.0949]], "relaxed_in": "r²SCAN", "starting_structure": "a calculated one from the Materials Project"}, "ground_state": {"method": "r²SCAN", "program": "dft", "energy_above_hull_meV_per_atom": 0, "magnetic_order": "none"}, "notes_on_the_results": {"notes": ["The cheapest pair is B2–P (1.91 Å), whose exchange takes 2.51 eV.", "The mean distance to the atoms that were nearest to each site goes from 1.79 to 1.96 Å with P on B2's site (6 B, which end at 1.87 to 2.02 Å) and from 1.91 to 1.78 Å with B on P's site (1 P and 2 B).", "The crystal's gap in r²SCAN is 2.67 eV, and the swap leaves no level deep in it, and no free electrons or holes.", "A learned potential (PET-OMat) gave DFT its first guesses, and found no other low minimum by pushing the atoms around this pair, leaving aside any in which it goes back. Also relaxed: B1–P (3.11 Å), 1.10 eV higher. Further pairs were relaxed only with that potential, which puts B1–P (3.26 Å) and B1–P (3.50 Å) higher, though it can misrank them. The relaxation kept any symmetry that the pair has, which may be all that stops its atoms from going back."]}, "run_times": {"this_property": ["The learned potential PET-OMat, relaxations of a supercell with an antisite pair (112 atoms, 4 defect positions): 77 s on 16 vCPUs (AMD EPYC).", "r²SCAN relaxation in a fixed cell, 3 runs (112 atoms, 9 k-points): from 20 s (5 steps) to 29 s (4 steps) on 16 vCPUs (AMD EPYC), summing to 74 s.", "r²SCAN single point, 5 runs (112 atoms): from 28 s to 49 s (both of those: 9 k-points, spin-polarised) on 16 vCPUs (AMD EPYC), summing to 3.0 min.", "r²SCAN single point, 2 runs (14 atoms): 5 s (72 k-points) and 6 s (6×6×6 k-mesh) on 4 vCPUs (AMD EPYC).", "Together these used 90 vCPU-minutes.", "Its runs, timed or not, include those on the perfect crystal."]}}